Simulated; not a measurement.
{"formula": "CaLu2O4", "space_group": "Pnma", "property": "point defect", "of": {"defect": "Pm on Ca's site"}, "method": {"name": "r²SCAN supercell at one k-point, searched from several starting structures in PBEsol, corrected for its size, and set against HSE06's band edges, with the 4f electrons of Pm held in the core, as many as Pm³⁺ has", "program": "VASP 6.6.1, with our DFT code for the band edges and the permittivity, and pydefect 0.10.1 for the correction", "known_error": "This sort of defect wasn't checked systematically, but donors' levels deeper than 0.1 eV were 0.4 eV from measured ones on average, and anion vacancies' 0.6 eV; any level at which the 4f shell of Pm gains or loses an electron is missing, and so is any charge that needs one; formation energies were 0.5 eV off for Schottky and Frenkel pairs, nearly all in halides, and a like calculation of neutral oxygen vacancies was 0.8 eV off."}, "notes": ["Charges from +1 to −1 were calculated, in a supercell of 84 atoms whose images lie 9.7 Å apart. There, at one mean-value k-point, away from Γ, VASP relaxed eleven defect structures with PBEsol, and then, with r²SCAN, the best at each charge that the defect held. A relaxation stops, often at its first step in the second functional, once it is predicted to gain under 4 meV more in the first or 8 meV in the second, and that gain is counted. One that runs out of steps may have up to 50 meV left. The size correction (after Kumagai and Oba) uses a static permittivity of 18 to 48 by axis.", "The 4f electrons of Pm are held in the core, so any band edge, level or trapping that they would bring is left out.", "The remaining notes are on the crystal's structure and ground state.", "The gap in r²SCAN is typically 20 to 30% too narrow, by our tests."], "caution": "Some of these results are doubtful; see the notes after them.", "structure": {"cell": {"a": 9.692, "b": 3.285, "c": 11.549}, "sites": [["Ca", "4c", 0.2454, 0.25, 0.1489], ["Lu", "4c", 0.0769, 0.25, 0.8895], ["Lu", "4c", 0.0786, 0.25, 0.3876], ["O", "4c", 0.0781, 0.25, 0.5801], ["O", "4c", 0.2866, 0.25, 0.8185], ["O", "4c", 0.3685, 0.25, 0.5214], ["O", "4c", 0.491, 0.25, 0.2858]], "relaxed_in": "r²SCAN", "starting_structure": "a measured one from the Crystallography Open Database"}, "values": {"host_band_gap_eV": 5.35, "stable_charges": null, "transition_levels": [{"charges": "+1/0", "above_valence_band_eV": null, "below_conduction_band_eV": null}, {"charges": "0/-1", "above_valence_band_eV": null, "below_conduction_band_eV": null}], "formation_energy_with_fermi_level_at_valence_band_top_eV": {"+1": -4.35, "0": null, "-1": 5.51}, "formation_energy_with_fermi_level_in_mid_gap_eV": -1.68, "growth_for_these_energies": {"favours_the_defect": "most", "chemical_potentials_from_elements_at_0_K_eV": {"Pm": 0.0, "Ca": -0.3}, "in_equilibrium_with": ["the phases into which the crystal would decompose, in its place", "elemental Pm", "solid CaO from the Materials Project", "solid Lu₂O₃ from the Materials Project", "solid Pm₃LuO₆ from our own calculations"]}, "unpaired_electrons_outside_4f_shells": {"+1": 0, "0": 1, "-1": 0}}, "ground_state": {"method": "r²SCAN", "program": "our DFT code", "energy_above_hull_meV_per_atom": 32, "magnetic_order": "none"}, "notes_on_the_results": {"notes": ["Aligned by the mean electrostatic potential, HSE06's valence-band top lies 0.94 eV below r²SCAN's, and its conduction-band bottom 0.35 eV above r²SCAN's, whose gap is 4.05 eV with the supercell's settings. Unless it is said below, a deep level stays put while those edges move, so its depth changes by that edge's shift.", "The charges' crossing (+1/−1) lies 4.93 eV above the valence-band top.", "At a charge of +1, it has 8 O at 2.46 to 2.63 Å, where Ca had 8 O at 2.47 to 2.86 Å. At a charge of −1, it has 8 O at 2.51 to 2.68 Å, where Ca had 8 O at 2.47 to 2.86 Å. At a charge of 0 the defect has the localised electron. 44% of its orbital is on one Pm, with 15% in all on two Lu nearby. The Pm's 8 bonds to O, of 2.46 to 2.63 Å, lengthen by between 0.00 and 0.08 Å. Farther out, one O at 3.85 Å moves most, by 0.17 Å outwards.", "These energies put the crystal 32 meV per atom above its competing phases of other formulas, so it is taken as level with them, which narrows the chemical potentials' range or fixes them.", "The following capture's numbers are only for information, and aren't settled, since the energy of one of its two charges isn't. At a charge of 0 the defect can capture a hole from the valence-band top, which frees 4.73 eV. The atoms then move, by 2.4 amu^½ Å in mass-weighted distance, and give 0.92 eV to phonons, so the emission peaks at 3.81 eV. Of that relaxation, 0.39 eV is the correction for the cell's size, mostly for the ions' polarisation beyond it. The motion and its forces are only those within the cell. By the forces that set off that motion, the phonons' mean energy is 54 meV, and so the Huang–Rhys factor is 17. That makes the band 0.53 eV wide at half its height in the cold, and 0.60 eV at 300 K. The two states' parabolas cross 3.9 eV up, which is the classical barrier to capture without light. Any error in HSE06's gap passes into these energies.", "At a charge of 0 the electron is loosely trapped. In our tests such ones came out up to 1.1 eV deeper than in HSE06, so that charge's energy and levels aren't settled.", "These numbers aren't settled, and are only for information. The charges that came out stable are +1, 0 and −1. With the Fermi level at the valence-band top, the formation energy came out at 0.38 eV at a charge of 0. A localised carrier's energy is from an orbital of the distorted cell without it, and moves with its band edge from r²SCAN to HSE06. Counted from the valence-band top, the runs put the level (+1/0) at 4.73 eV and the level (0/−1) at 5.13 eV.", "O₂ is taken as no richer than at 1000 K and 1 bar, and all else is at 0 K. With the Fermi level less than 4.35 eV above the valence-band top its energy is below zero, so it would form until it had pushed the Fermi level back.", "Only the nearest neighbours are listed, so longer bonds may be left out. HSE06 often makes so wide a gap too narrow, by a few tenths of an eV or, in the widest, by over 2 eV, so levels may lie further from one edge or both than is given, and one just inside the true gap may be missed. The edges' error also passes into the formation energies of charged states, and of those with a shallow or localised carrier."]}, "run_times": {"this_property": ["Our DFT code, r²SCAN single point (28 atoms, 24 k-points): 21 s on 4 vCPUs (Intel Xeon 6975P-C).", "Our DFT code, HSE06 single point (28 atoms, 12 k-points): 70 s on 16 vCPUs (Intel Xeon).", "Our DFT code, r²SCAN single point with band energies (28 atoms, 81 k-points, bands at 4 k-points): 30 s on 4 vCPUs (Intel Xeon 6975P-C).", "Our DFT code, r²SCAN DFPT Γ-point phonons, permittivity and Born charges with their ground state (28 atoms, 24 k-points, further k-points of its own for the field's response): 1.8 min on 16 vCPUs (AMD EPYC).", "pydefect, finite-size charge corrections, 16 runs: 2 to 4 s each on 4 vCPUs, summing to 42 s.", "Its runs, timed or not, include those on the perfect crystal, and any on an element, but not those behind its hull of competing phases."]}}